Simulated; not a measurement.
{"formula": "CoSi2", "space_group": "Fm-3m", "property": "core-level binding energy in X-ray photoemission", "of": {"line": "Co 2p3/2"}, "method": {"name": "HSE06 without the valence electrons' spin–orbit coupling, with a core electron lifted to the Fermi level on one atom in a supercell of 48 atoms, and the valence electrons relaxed (ΔSCF)", "program": "dft", "known_error": "In our tests without moments, this calculation in HSE06 put 15 measured lines of elements past Ti too low by 0.4 to 2.8 eV, so only differences between one element's crystals should be set against measurements."}, "notes": ["The energies are the calculation's own, with no measured line to set their scale. In the supercell, the DFT code's search for a lower state of the electrons was off. Satellites, vibrations and surfaces are left out."], "structure": {"cell": {"a": 5.315}, "sites": [["Co", "4a", 0, 0, 0], ["Si", "8c", 0.25, 0.25, 0.25]], "relaxed_in": "r²SCAN", "starting_structure": "a measured one from the Crystallography Open Database"}, "values": {"binding_energy_from_the_fermi_level_eV": 776.42, "counted_from": "the Fermi level"}, "ground_state": {"method": "r²SCAN", "program": "dft", "energy_above_hull_meV_per_atom": 0, "magnetic_order": "none"}, "notes_on_the_results": {"notes": ["The same calculation in plain r²SCAN gives 781.35 eV. Part of that difference is the core's own, and alike in all of the element's crystals."]}, "run_times": {"this_property": ["HSE06 single point (3 atoms, 8×8×8 k-mesh): 12 s on 16 vCPUs (AMD EPYC).", "HSE06 ΔSCF core-level binding energy from a ground state and a spin-polarised core-hole run (48 atoms, 32 k-points): 15 min on 16 vCPUs (AMD EPYC).", "r²SCAN single point (3 atoms, 8×8×8 k-mesh): 5 s on 4 vCPUs (AMD EPYC).", "r²SCAN ΔSCF core-level binding energy from a ground state and a spin-polarised core-hole run (48 atoms, 32 k-points): 50 s on 16 vCPUs (AMD EPYC).", "Together these used 4.2 vCPU-hours."]}}